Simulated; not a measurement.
{"formula": "BaW3O9", "space_group": "Pmma", "property": "orbital make-up of the electronic states", "method": {"name": "r²SCAN+U (U = 3 eV on W), with Löwdin's projections of the states", "program": "our DFT code", "known_error": "In our tests on eleven compounds of Cr to Ni, VASP's U, which acts on other orbitals than our DFT code's, gave the d states 1 to 9 points more of the valence edge, in one made the lowest empty state another band's, and moved the d states' centre up by up to 0.4 eV and the anion's p down by up to 0.6 in the five where those were compared, while another choice of orbitals often changes a share by 10 to 60% of itself."}, "notes": ["Our DFT code projects the states on free atoms' orbitals, made orthogonal by Löwdin's method, and our own script averages over energy, so counts and shares are approximate.", "A shell's centre is the mean energy of the middle 80% of its filled states, over all its element's atoms, and its marks are the means around their 10% and 90% points. Its count includes its share of the bonds, so a formally empty shell has one too.", "What a shell has below the lowest energy that is counted, as in the 2s bands of N, O and F, is left out, so its count can be short.", "Energies are from the Fermi level, and states are counted down to −12 eV, or −17 for Ba 5p. A shell may have gaps between its marks, so its centre is a mean and needn't be a level. Weight in a distant band can pull a mark far out, and the centre too.", "The U lowers the filled states of the shell that it acts on and raises the empty ones, so these figures depend on its size.", "Densities of states are of both spins, and are converged to about 5%, except beside narrow peaks and in dips. Those at the Fermi level are averaged over about 0.1 eV, so beside a steep edge they take in its tail.", "The rest of the states lies in shells that aren't named, such as most elements' outer s, or in no orbital, as between the atoms. Most metals' empty p shells aren't projected on, so their neighbours' counts and shares take in part of that weight.", "The empty d shell of Ba is projected on for the shares, and not for the counts.", "The d shell of Ba is wide enough to take in part of the neighbours' states, so its weight at the Fermi level can be too high.", "These states are calculated without spin–orbit coupling, which would split Ba 5p and W 5d.", "The remaining notes are on the crystal's structure and ground state.", "The magnetic orders were compared without spin–orbit coupling, which is strong on W, and can change which is lowest.", "r²SCAN+U can choose the wrong magnetic order, or give one to a crystal that really has none.", "A U can give moments to a compound with one d electron that really has none, as it does the metal SrVO₃, and VO₂, whose ions really pair."], "caution": "The crystal's structure or ground state is in some doubt; see the notes after the results.", "values": {"filled_shells": {"Ba 5p": {"electrons_per_atom": 5.9, "centre_eV": -13.14, "lower_mark_eV": -13.3, "upper_mark_eV": -11.8}, "W 5d": {"electrons_per_atom": 3.2, "centre_eV": -6.2, "lower_mark_eV": -8.6, "upper_mark_eV": -1.1}, "O 2p": {"electrons_per_atom": 4.9, "centre_eV": -5.32, "lower_mark_eV": -8.0, "upper_mark_eV": -3.4}}, "states_at_the_fermi_level_per_eV_per_atom": 0.095, "mean_states_per_eV_per_atom_in_ranges_from_the_fermi_level": {"−1.5 to 0 eV": 0.1, "−0.3 to 0 eV": 0.093, "0 to 0.3 eV": 0.12, "0 to 1.5 eV": 0.26}, "shares_at_the_fermi_level_percent": {"W 5d": 82, "O 2p": 16, "Ba 5d": 1, "the rest": 1}, "states_at_the_fermi_level_per_eV_per_atom_of_its_element": {"Ba 5d": 0.007, "W 5d": 0.34, "O 2p": 0.022}}, "structure": {"cell": {"a": 7.684, "b": 5.797, "c": 8.218}, "sites": [["Ba", "2e", 0.25, 0, 0.3853], ["W", "2a", 0, 0, 0], ["W", "4j", 0.0038, 0.5, 0.6946], ["O", "2e", 0.25, 0, 0.0041], ["O", "2f", 0.25, 0.5, 0.3159], ["O", "2f", 0.25, 0.5, 0.6899], ["O", "4h", 0, 0.2875, 0.5], ["O", "8l", 0.0032, 0.2473, 0.1697]], "relaxed_in": "r²SCAN+U (U = 3 eV on W)", "starting_structure": "a calculated one from the Alexandria database"}, "ground_state": {"method": "r²SCAN+U", "program": "our DFT code", "energy_above_hull_meV_per_atom": 7, "magnetic_order": "antiferromagnetic"}, "notes_on_the_results": {"notes": ["Within 1.5 eV of the Fermi level the density of states, per eV and atom and averaged over about 0.1 eV, is highest (0.46) at the upper end of that range. Unaveraged, it is under 0.002, as in a gap or a very light band, from about −2.70 to −1.35 eV.", "The remaining notes are on the crystal's structure and ground state.", "The crystal's relaxation began in space group P2/m with 26 atoms in the primitive cell, and ended within 0.03 Å of the higher symmetry of space group Pmma.", "The electrons with a U may settle in several states, and this is the lowest that a search found in this cell.", "The crystal comes out as a metal with its U, which suits insulators: a U favours moments, and an order of charges or orbitals that would open a gap can be missed."]}, "run_times": {"this_property": ["Our DFT code, r²SCAN+U single point with density of states, 2 runs (52 atoms, 75 k-points, 432-point k-mesh for the density of states, spin-polarised): 17 min each on 16 vCPUs (Intel Xeon).", "Our DFT code, r²SCAN+U single point with density of states, 2 runs (52 atoms, 245 k-points, 432-point k-mesh for the density of states, spin-polarised): 13 to 14 min each on 32 vCPUs (Intel Xeon).", "Together these used 23 vCPU-hours.", "Of these, the runs added for the analysis of the shells (methods run: r²SCAN+U) used 12 vCPU-hours.", "Of these, the runs added for the analysis of the Fermi level (methods run: r²SCAN+U) used 11 vCPU-hours.", "A calculation may also rest on runs that weren't added for it."]}}